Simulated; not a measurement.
{"formula": "MgZn3W4O16", "space_group": "P2", "property": "quasiparticle band gap", "method": {"name": "G₀W₀ from r²SCAN, without phonons or spin–orbit coupling, but for the values that name the coupling", "program": "dft", "known_error": "In our tests on 47 oxides of early transition metals, G₀W₀ from r²SCAN was nearly always too wide: by 0.3 eV on average against ten band gaps, and by 1.2 against 37 edges of absorption. With Ti, V or Cr that is probably partly because our basis is incomplete."}, "notes": ["Whether the gap is direct is left open, since the calculated cell is nearly 2 copies of a smaller one, whose bands it folds together.", "For the gap with spin–orbit coupling, each band edge is moved as the coupling moves it in r²SCAN.", "Excitons absorb light below this gap: by some tens of meV in a covalent semiconductor, by up to several tenths of an eV in an oxide, and by 1 to 4 eV where molecular ions or separate groups, such as NO₂⁻ or VO₄³⁻, hold them.", "The DFT code gives the quasiparticle levels, and our own scripts extrapolate them in plane waves and k-points and interpolate them onto a denser mesh of k-points."], "structure": {"cell": {"a": 6.757, "b": 5.714, "c": 6.815, "beta": 92.84}, "sites": [["Mg", "1a", 0, 0.0008, 0], ["Zn", "1d", 0.5, 0.0108, 0.5], ["Zn", "2e", 0.2513, 0.6512, 0.7499], ["W", "1b", 0, 0.1482, 0.5], ["W", "1c", 0.5, 0.1477, 0], ["W", "2e", 0.2488, 0.5138, 0.2502], ["O", "2e", 0.0456, 0.7092, 0.1969], ["O", "2e", 0.0491, 0.2247, 0.2353], ["O", "2e", 0.2012, 0.4382, 0.5156], ["O", "2e", 0.2047, 0.9552, 0.5519], ["O", "2e", 0.2957, 0.9554, 0.9484], ["O", "2e", 0.2981, 0.4375, 0.985], ["O", "2e", 0.4517, 0.2255, 0.2651], ["O", "2e", 0.4536, 0.7066, 0.3018]], "relaxed_in": "r²SCAN", "starting_structure": "a guess, made by putting other elements into another crystal's structure, and relaxing or resizing it with learned potentials"}, "values": {"band_gap_eV": 4.75, "gap_type": null, "least_direct_gap_eV": null, "numerical_error_eV": 0.08, "quasiparticle_weight_at_valence_top": 0.76, "quasiparticle_weight_at_conduction_bottom": 0.8, "gap_between_the_same_states_in_r²SCAN_eV": 3.41, "gap_between_the_same_states_with_bare_exchange_eV": 13.7, "band_gap_with_spin_orbit_eV": 4.73}, "ground_state": {"method": "r²SCAN", "program": "dft", "energy_above_hull_meV_per_atom": 0, "band_gap_eV": 3.41, "band_gap_with_spin_orbit_eV": 3.4, "magnetic_order": "none"}, "notes_on_the_results": {"notes": ["On 27 k-points, with the screening and the empty bands cut off at 100 eV, G₀W₀'s gap is an unconverged 4.69 eV. Extrapolating the mesh, from 12 and 27 points, changes that by −0.01 eV. Extrapolating the basis, by runs with harder PAW files and cutoffs of up to 260 eV on a coarser mesh, and by a remainder that is fitted to higher cutoffs in small cells, changes it by +0.07 eV. An edge lies between the mesh's points, where the correction is interpolated. The numerical error is about ±0.08 eV, mostly from the basis.", "Spin–orbit coupling changes r²SCAN's gap by under 0.02 eV."]}, "run_times": {"this_property": ["G₀W₀@r²SCAN quasiparticle energies with their ground state, 4 runs (24 atoms): from 14 s (2 k-points, 696 bands, 100 eV screening cutoff) to 95 s (12 k-points, 696 bands, 100 eV screening cutoff) on 4 vCPUs (Intel Xeon), summing to 3.6 min.", "G₀W₀@r²SCAN quasiparticle energies with their ground state, 2 runs (24 atoms): 92 s (2 k-points, 2,641 bands, 260 eV screening cutoff) and 2.5 min (3×3×3 k-mesh, 696 bands, 100 eV screening cutoff) on 16 vCPUs (Intel Xeon).", "r²SCAN single point with band energies (24 atoms, 36 k-points, bands at 12 k-points): 33 s on 4 vCPUs (Intel Xeon).", "r²SCAN+SOC single point with band energies (24 atoms, 36 k-points, with a search for the band edges over many further k-points): 46 s on 16 vCPUs (Intel Xeon).", "Together these used 93 vCPU-minutes."]}}